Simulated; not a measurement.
{"material": "amorphous Si₆₁Y₃₉ oxynitride with 31% N", "nominal_atomic_percent": {"N": 18.9, "O": 42.08, "Si": 23.8, "Y": 15.22}, "how_its_cells_were_made": "The learned potential PET-MAD-S 1.6 cooled 6 melts of about 100 atoms (starting temperature 3800 to 4300 K) at 83 to 94 K/ps, with its pressure corrected to DFT's, to 45% of their starting temperature, and then to 300 K in a few ps. VASP, in r²SCAN+rVV10 without spin, then relaxed each glass's atoms and volume at 0 K. Springs kept the hot anions from pairing. So fast a quench leaves more disorder than a real glass has, and the composition may really crystallise or unmix.", "cell": "Number 2 of 6. One cell's values scatter about the glass's.", "atoms_in_the_cell": {"N": 19, "O": 42, "Si": 24, "Y": 15}, "structure": {"method": "A learned potential's quench, last relaxed in r²SCAN+rVV10 by our DFT code.", "cubic_cell_side_angstrom": 10.853, "positions_angstrom": {"N": [[10.26, 5.95, 5.51], [8.48, 7.73, 9.39], [7.87, 0.4, 2.6], [9.92, 1.64, 1.09], [5.76, 8.53, 6.75], [4.16, 1.52, 8.82], [1.09, 7.07, 2.01], [7.48, 1.12, 10.74], [0.81, 4.79, 0.31], [3.19, 7.71, 0.14], [6.19, 9.97, 4.24], [6.95, 0.87, 8.0], [10.19, 4.91, 2.71], [2.28, 0.42, 10.69], [10.75, 0.76, 6.27], [5.28, 2.9, 6.75], [9.0, 9.68, 0.8], [6.03, 5.77, 7.73], [7.13, 1.94, 4.78]], "O": [[8.83, 10.24, 8.98], [3.68, 7.27, 2.85], [10.67, 3.4, 6.59], [2.14, 2.43, 5.89], [7.05, 6.5, 5.62], [2.31, 9.35, 2.25], [9.14, 7.32, 3.52], [6.43, 6.17, 2.99], [5.72, 7.83, 10.04], [8.59, 10.76, 5.2], [0.18, 2.47, 4.16], [10.76, 10.18, 3.66], [5.33, 4.98, 0.78], [10.49, 5.46, 8.18], [1.82, 5.19, 6.79], [2.88, 4.96, 3.85], [3.02, 3.1, 0.59], [4.41, 1.95, 4.17], [2.21, 1.23, 2.32], [0.11, 8.97, 9.89], [8.18, 4.74, 4.26], [5.31, 9.14, 1.44], [7.51, 6.58, 0.89], [7.79, 3.91, 7.23], [1.31, 2.94, 9.34], [3.73, 9.48, 4.9], [10.52, 9.05, 5.93], [2.28, 7.16, 5.19], [4.76, 6.46, 5.08], [5.78, 3.75, 9.22], [7.4, 3.87, 1.66], [1.39, 7.65, 7.76], [3.83, 6.8, 7.39], [4.58, 1.21, 1.28], [8.44, 4.99, 9.82], [9.3, 1.89, 8.73], [5.7, 4.21, 4.52], [4.98, 0.22, 6.5], [2.47, 10.37, 8.11], [2.87, 4.92, 9.45], [10.02, 6.64, 0.39], [4.52, 9.94, 9.79]], "Si": [[8.57, 0.52, 1.08], [0.14, 5.76, 1.53], [5.35, 1.33, 7.61], [0.15, 5.03, 6.7], [7.33, 0.36, 4.16], [6.24, 4.08, 7.69], [5.16, 9.68, 5.63], [6.67, 5.33, 1.59], [2.57, 7.8, 1.75], [9.32, 9.07, 10.1], [3.42, 6.41, 4.17], [3.28, 0.15, 9.34], [5.43, 6.88, 6.55], [8.58, 6.44, 10.5], [10.19, 10.45, 5.16], [4.6, 8.68, 0.04], [0.54, 2.19, 5.72], [2.01, 3.93, 10.44], [2.35, 6.79, 6.81], [3.02, 1.46, 0.9], [6.7, 5.46, 4.44], [5.61, 2.66, 5.0], [9.47, 5.75, 4.0], [8.1, 0.91, 9.22]], "Y": [[5.85, 2.67, 0.27], [9.07, 2.84, 2.91], [2.95, 3.18, 7.77], [0.61, 10.66, 1.4], [0.54, 9.82, 7.82], [1.14, 6.9, 9.88], [8.43, 6.09, 7.48], [2.48, 2.93, 3.71], [6.54, 9.3, 8.62], [4.17, 10.47, 3.03], [7.41, 8.73, 2.42], [10.0, 3.3, 10.19], [4.82, 5.89, 9.69], [0.4, 8.0, 4.08], [8.57, 1.94, 6.59]]}}, "density": {"method": "The volume that VASP's r²SCAN+rVV10 gave after the learned potential's quench.", "known_error": "It was 4% from the measured density (root mean square) in 45 oxide glasses and dense films.", "g_per_cm3": 3.83}, "thermal_conductivity": {"method": "Calculated by the harmonic theory of Allen and Feldman, in r²SCAN+rVV10 without spin, by our plane-wave PAW DFT code. That relaxed the cell's atoms again at its volume, to 0.003 eV/Å, and found its force constants by perturbation theory, at 500 eV and Γ. They were interpolated to 4×4×4 wavevectors, with the long-ranged forces of the Born charges. A mode's diffusivity sums its couplings to the others by the heat flux, and we gave that sum's delta function a Gaussian's standard deviation of 1.4 meV, which is four spacings of the lower half of the modes. The modes have Bose–Einstein statistics, and the structure is frozen at every temperature. Anharmonicity, the long free paths of sound waves, any electrons' heat and a film's interfaces are left out.", "known_error": "It usually reads low, and it failed its check on films. For about 55 bulk oxide glasses at room temperature, it gave a median 0.8 of the measured value, and 0.65 to 1.1 for eight in ten. About a quarter of those were measured as diffusivities, which we multiplied by our own heat capacities. For 19 oxide and nitride films the median was 0.8 too, but that range was 0.5 to 1.6, and it predicted the changes between one laboratory's films no better than assuming none. In–Zn and In–Ga–Zn oxides read 0.45 to 0.75, and no oxide of Hf or Zr could be checked. Other temperatures are nearly unchecked, and the cold values can be much lower still, as Si₃N₄'s was at 100 K.", "at_300_k_w_per_m_k": 0.805, "along_x_y_and_z_at_300_k_w_per_m_k": [0.739, 0.86, 0.815], "by_temperature_w_per_m_k": {"100 K": 0.407, "150 K": 0.559, "200 K": 0.667, "250 K": 0.746, "300 K": 0.805, "400 K": 0.883, "500 K": 0.931, "600 K": 0.962}}, "dielectric_response": {"method": "Perturbation theory in r²SCAN+rVV10 by our DFT code, on a shifted 2×2×2 mesh, with the ions' part from the harmonic modes at Γ. One soft mode can dominate that part in a cell.", "known_error": "These weren't themselves checked against measurements. In 356 oxide cells both constants were a median 2% above those of a method in VASP, whose static constant erred by about 25% against measured oxides. That one was 1.6 to 1.8 times too high for five of nine films with much La or Zr, and only 0.4 to 0.6 of the four highest measured constants, those of Nb₂O₅, SrTa₂O₆, LaLuO₃ and a bismuth borate.", "electronic_dielectric_constant": 3.53, "static_dielectric_constant": 14.1, "mean_born_charges_e": {"N": -2.44, "O": -2.04, "Si": 3.18, "Y": 3.71}}, "run_times": ["r²SCAN+rVV10 relaxation, perturbation theory with a field and Allen–Feldman sums in our DFT code (100 atoms): 396 s on 16 vCPUs (AMD EPYC)."]}